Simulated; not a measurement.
{"film": "amorphous In–Ga–Zn oxide (In:Ga:Zn = 3:1:1)", "defect": "one H in an oxygen vacancy", "series": "Single H atoms in oxygen vacancies in amorphous In–Ga–Zn oxide (In:Ga:Zn = 3:1:1), from site to site", "method": "Plane-wave PAW DFT in our DFT code, at the one k-point (¼, ¼, ¼) and at the film's own fixed lattice. r²SCAN found the structures, with the middle of a smooth cutoff at 330 eV in the searches and then at 540 eV. HSE06, DD-PBE0 and HISS are single points at those structures, at 510 eV. DD-PBE0 has 1/ε∞ = 0.26 of exact exchange, by the film's calculated ε∞, and HISS is a double range-separated hybrid. An even number of electrons was relaxed without spin, and then tested for a lower magnetic state in r²SCAN, but in the hybrids only at saddles with a narrow gap. \"HSE06, relaxed\" is no single point, but has each structure converged again in HSE06. At each charge DFT relaxed starting structures about the site, and for a full shell that stayed there a learned potential proposed more. The lowest form at the site was taken, which needn't be the lowest in the cell. Where hops were searched, it then settled, step by step, into any lower minimum that it reaches with its electrons kept, either over less than 0.2 eV or, if that minimum is no hop away, by a way no higher than its lowest hop. Values are for the settled form unless they say otherwise. Only forms with the H on metal were searched, and a hydroxyl beside trapped electrons may lie lower. Further electrons count as the defect's if a metal within 4.2 Å of the H has a good share of them, so their trap may be a new bond beside it. Some starts at −1 moved metals or an O by 1 to 3 Å to make room for one, and how fast such a form arises is unknown. The learned potential followed up only the first round of those starts, and only where that gave a new or lower form. A formation energy has the Fermi level at the conduction edge, counts O from ½O₂ and H from ½H₂ at rest, and has Kumagai and Oba's correction for a charge's images. A level (q/q′) is the Fermi level at which those charges tie. Levels are counted from the same method's conduction edge in the perfect cell, with its atoms at rest, so a negative one is in the gap and a positive one in the band. That edge is at Γ, from a 2×2×2 mesh. Electrons that spread over more than a quarter of the atoms are the band's, and give no value. Atoms' shares and charges, lengths and harmonic wavenumbers are r²SCAN's. A free energy adds the ideal gas and three modes for each atom that comes or goes, and no other change in the film's vibrations or edges. To see whether the glass itself had relaxed, each full shell's form was undone, with any missing O put back in the best of up to 25 holes. A form one hop away wasn't, and may include such a gain. It's the end of one of the lowest few hops, and others may end lower. In, Ga and Zn count as bonded to O within 2.65, 2.35 and 2.5 Å, and to H within 2.45, 2.2 and 2.25. A bond to O is broken or made if it passes that by 0.15 Å on both sides. Coordinates are in Å from the O, the vacant site, the H or the middle of two H.", "film's_making": "The film is modelled by 8 cubic, periodic and stoichiometric cells of 168 atoms, with no surface and no hydrogen of their own. A learned potential cooled each from a melt, at 10 K/ps from 1,900 to 700 K, at no pressure. r²SCAN relaxed the cells to zero pressure, though a cube keeps a shear stress of about 1 GPa, and aged them: it put a vacancy (neutral, and +2) or a proton at each O, or a hydride beside each metal atom, relaxed, undid that and relaxed again, and kept any form that was over 0.04 eV lower with no O–O or metal–metal bond. A wider search can still find lower ones. A sputtered or ALD film isn't made so, and its structure may differ.", "known_errors": "At 34 sites r²SCAN's search was repeated with twice the effort and another seed. Of their 60 forms, 49 kept their energy within 0.05 eV. Seven came out lower, by up to 0.4 eV (about 30% of r²SCAN's gap), and four higher, by up to 0.75. Forms in five compositions were relaxed again in cells eight times as large, in r²SCAN at the lower cutoff and with no new search. Some bare vacancies then gave their electrons to the band, and fell by 0.4 to 1.5 eV (30% of r²SCAN's gap or more), so the small cell can hold forms that a film wouldn't. They were all three neutral ones whose filled level lay within 0.3 eV of the conduction edge, three of 13 from there to 0.7, and seven of nine at +1 within 0.6, but none of 13 deeper forms. With electrons kept at the defect, 39 levels moved by 0.05 eV (root mean square; 4% of that gap), and 81 formation energies by 0.06, but 20 others, in which more than five atoms move over 0.5 Å, by 0.18 (15%). At the same structures, 16 r²SCAN levels differed in VASP by 0.04 eV, and 40 formation energies by 0.07 (root mean squares; 3 and 5% of the gap). From each method's conduction edge, 29 levels lay on average 0.57 eV higher in r²SCAN than in the RPA with G₀W₀'s edge, and 0.40 higher in HSE06 (19 and 14% of G₀W₀'s gap). DD-PBE0's and HISS's differed from the RPA's by 2 and 5% of it (root mean squares), though their gaps are 17% wider. Those tests were made before starts that rearrange the film were added at −1. With about twice the starts, that form's energy then stayed within 0.05 eV at 11 of 16 sites, fell at two, by up to 0.7 eV (about half of r²SCAN's gap), and rose at three, by up to 0.5. In cells eight times as large, 20 forms with two electrons trapped beside one H were relaxed again too. Five of the nine whose filled level lay over r²SCAN's conduction edge or within 0.3 eV of it gave them to the band, but none of 11 deeper ones. With their electrons kept, their levels moved by 0.05 eV (root mean square; 3% of r²SCAN's gap). ", "lab_check": "We found no measured thermodynamic level or formation energy of this defect in an amorphous film, so those and their trends with composition are unchecked. In crystalline ZnO, r²SCAN makes H on an O site a shallow donor, as is observed. Five of hydrogen's harmonic wavenumbers in crystalline ZnO and In₂O₃ were 5.3% from measured ones in r²SCAN (root mean square, with the stretches' anharmonicity taken out), which just misses our bar of 5%. This defect's two were 8% low and 5% high. HSE06's gap of amorphous InGaZnO₄ is 21% under measured ones, and DD-PBE0's and HISS's are 8 to 9% over.", "cell": {"atoms": "In42 Ga14 Zn14 O98", "side_Å": 13.07, "film's_density_g/cm³": 6.27}, "site": "cell 5, site 107 (In3Zn), an O that was chosen at random, apart from its cell's others", "that_O_in_the_perfect_film": {"its_metals_(and_how_many_O_each_has)": "Zn at 2.07 Å (4 O), In at 2.12 Å (6 O), In at 2.16 Å (6 O), In at 2.22 Å (5 O)", "Bader_charge_e": -1.29, "electron's_potential_energy_over_the_mean_at_O_eV": -0.2, "atoms_within_3.5_Å_xyz": "O 0.00 0.00 0.00; Zn 0.08 1.96 -0.66; In -0.96 0.03 1.89; In -1.46 -1.19 -1.06; In 1.83 -1.18 -0.41; O 0.62 -1.72 -2.06; O -2.70 -0.68 0.69; O 1.39 1.52 -2.11; O -1.45 2.07 1.60; Zn 2.25 1.21 1.59; O 0.96 0.43 2.87; O -1.44 0.25 -2.72; O 1.17 2.79 0.82; O 3.10 0.49 -0.01; O 1.94 -2.11 1.53; O -0.99 -3.17 -0.37; O -0.63 -2.14 2.69"}, "cell's_gap_eV": {"r²SCAN": 1.24, "HSE06": 2.33, "DD-PBE0": 3.11, "HISS": 3.23, "HSE06, relaxed": 2.39}, "calculated_static_permittivity_in_the_correction": 13.9, "charges": [{"charge": "+1", "starting_structures": "27", "hydrogen_is": "H on metal", "hydrogen": [{"nearest_O_Å": 2.644, "its_metals": "In at 1.92 Å (5 O), In at 2.01 Å (5 O)", "Bader_charge_e": -0.49}], "from_the_chosen_site_Å": 0.32, "film's_change": {"furthest_move": "In by 0.56 Å", "move_over_0.5_Å": "1 In", "bonds_made": "1 In–O and 1 Zn–O"}, "atoms_within_3.5_Å_xyz": "H 0.00 0.00 0.00; In -0.82 0.27 1.72; In -1.35 -0.96 -1.14; O 0.70 -1.41 -2.13; O -2.58 -0.37 0.55; In 2.21 -1.41 -0.69; Zn 0.30 2.68 -0.97; O 1.09 0.74 2.65; O -1.28 2.31 1.40; Zn 2.40 1.37 1.31; O -0.83 -2.93 -0.49; O -1.29 0.52 -2.77; O 2.19 -1.85 1.41; O 3.15 0.53 -0.27; O -0.44 -1.90 2.57; O 1.49 1.85 -2.24; O 1.34 3.05 0.63", "H's_wavenumbers_cm⁻¹": [1269, 986, 547], "formation_energy_eV": {"r²SCAN": 3.23, "HSE06": 3.28, "DD-PBE0": 3.64, "HISS": 3.96, "HSE06, relaxed": 3.31}, "of_which_the_images'_correction_in_r²SCAN_eV": 0.08, "to_add_for_a_free_energy_eV": {"note": "Those two gases can't be in equilibrium together. In H₂, water sets a far lower potential for O, which wasn't calculated."}}, {"charge": "0", "starting_structures": "5, of which 2 trapped their charge elsewhere in the film and 2 gave electrons to the conduction band", "hydrogen_is": "H on metal", "hydrogen": [{"nearest_O_Å": 2.421, "its_metals": "In at 1.90 Å (5 O), In at 2.20 Å (5 O), In at 2.37 Å (5 O)", "Bader_charge_e": -0.47}], "trapped_electrons": {"of_the_highest_filled_level": "Zn with 3 O has 28% (and gains 0.39 e), In with 5 O has 6% (and gains 0.15 e)", "closest_of_those_metals": "Zn–In at 2.91 Å, against 3.10 in the perfect film"}, "from_the_chosen_site_Å": 0.98, "film's_change": {"furthest_move": "O by 2.04 Å", "move_over_0.5_Å": "3 O and 1 Zn", "bonds_broken": "1 In–O and 1 Zn–O", "bonds_made": "2 In–O and 3 Zn–O"}, "trapped_electrons'_Kohn–Sham_level_eV": {"r²SCAN": -0.14, "HSE06": -0.59, "DD-PBE0": -1.32, "HISS": -1.11, "HSE06, relaxed": -0.59}}, {"charge": "−1", "starting_structures": "112, of which 88 gave electrons to the conduction band, 7 trapped their charge elsewhere in the film and 3 went to another place or bonding", "hydrogen_is": "H on metal", "hydrogen": [{"nearest_O_Å": 2.676, "its_metals": "In at 1.90 Å (5 O), In at 2.13 Å (5 O), In at 2.15 Å (5 O)", "Bader_charge_e": -0.5}], "trapped_electrons": {"of_the_highest_filled_level": "In with 3 O has 26% (and gains 0.79 e), In with 5 O has 11% (and gains 0.29 e)", "closest_of_those_metals": "In–In at 2.84 Å, against 3.41 in the perfect film"}, "from_the_chosen_site_Å": 0.5, "film's_change": {"furthest_move": "O by 2.34 Å", "move_over_0.5_Å": "7 O, 4 Zn and 1 In", "bonds_broken": "3 In–O, 1 Ga–O and 3 Zn–O", "bonds_made": "4 In–O, 2 Ga–O and 6 Zn–O"}, "atoms_within_3.5_Å_xyz": "H 0.00 0.00 0.00; In -0.89 0.38 1.64; In 1.90 -0.63 -0.74; In -1.52 -0.81 -1.29; O 0.48 -1.37 -2.25; O -2.70 -0.20 0.40; O 1.59 1.11 -2.02; O 1.95 -1.59 1.25; O -1.23 0.99 -2.50; O -1.26 2.39 1.24; O -1.05 -2.77 -0.55; O 1.12 0.69 2.73; O -0.64 -1.69 2.45; Zn -0.03 2.50 -1.78; Zn -0.26 -3.18 1.21; O 3.33 0.83 -0.01", "H's_wavenumbers_cm⁻¹": [1357, 876, 654], "trapped_electrons'_Kohn–Sham_level_eV": {"r²SCAN": -0.21, "HSE06": -0.77, "DD-PBE0": -1.5, "HISS": -1.28, "HSE06, relaxed": -0.84}, "formation_energy_eV": {"r²SCAN": 6.04, "HSE06": 5.84, "DD-PBE0": 5.54, "HISS": 6.17, "HSE06, relaxed": 5.8}, "of_which_the_images'_correction_in_r²SCAN_eV": 0.13, "to_add_for_a_free_energy_eV": {"note": "Those two gases can't be in equilibrium together. In H₂, water sets a far lower potential for O, which wasn't calculated."}}], "level_(+1/−1)_from_the_conduction_edge_eV": {"r²SCAN": 1.41, "HSE06": 1.28, "DD-PBE0": 0.95, "HISS": 1.11, "HSE06, relaxed": 1.25}, "stable_charge_at_the_conduction_edge,_before_any_hop": {"r²SCAN": "+1", "HSE06": "+1", "DD-PBE0": "+1", "HISS": "+1", "HSE06, relaxed": "+1"}, "those_methods_agree_on_it": true, "formation_energy_of_this_site's_vacancy_with_no_H,_before_any_settling_elsewhere,_by_charge_eV": {"+2": {"r²SCAN": 3.69, "HSE06": 3.91, "DD-PBE0": 4.64, "HISS": 5.08, "HSE06, relaxed": 3.95}, "0": {"r²SCAN": 3.98, "HSE06": 3.86, "DD-PBE0": 3.92, "HISS": 4.45, "HSE06, relaxed": 3.83}}, "energy_of_filling_it_from_H₂,_for_each_H,_with_electrons_at_the_conduction_edge_eV": {"from charge 0 to +1": {"r²SCAN": -0.75, "HSE06": -0.58, "DD-PBE0": -0.28, "HISS": -0.49, "HSE06, relaxed": -0.52}, "from charge +2 to +1": {"r²SCAN": -0.47, "HSE06": -0.63, "DD-PBE0": -1.0, "HISS": -1.12, "HSE06, relaxed": -0.64}}, "repeats": [{"method": "Exact exchange with RPA correlation in our DFT code, on r²SCAN's orbitals, with a screening cutoff of 200 eV and at the same k-point and structures. The program warns of so coarse a mesh, but in one InGaZnO₄ cell a 2×2×2 one moved a level and two barriers by under 0.01 eV (about 1% of a barrier). The gap and the edge are G₀W₀'s, on r²SCAN, with a 2×2×2 mesh and a screening cutoff of 100 eV, and the images' correction is r²SCAN's.", "cell's_gap_eV": 2.71, "level_(+1/−1)_from_the_conduction_edge_eV": 0.93}], "notes": ["At charge 0, in r²SCAN, HSE06 and relaxed HSE06, the highest filled level lies over the conduction edge or within 0.6 eV of it, so in a larger cell the band may take its electrons.", "At charge −1, in r²SCAN, the highest filled level lies over the conduction edge or within 0.3 eV of it, so in a larger cell the band may take its electrons.", "At charge −1, a start whose charge was trapped further off, and so doesn't count as this defect's, lay 1.1 eV lower in the search.", "At charge −1, a start in which the vacancy or its H went to another place or bonding lay 0.1 eV lower in the search."], "note_on_the_runs": "A run of rough relaxations has up to four, with the time of all and the steps of the longest.", "run_times": ["rough r²SCAN relaxations of a search, in our DFT code, 15 runs (168 atoms): 42 to 357 s each on 8 vCPUs (AMD EPYC, Intel Xeon).", "relaxations with a learned potential, and not DFT (168 atoms): 7 s on one shared H100.", "rough r²SCAN relaxations of a search, in our DFT code, 44 runs (168 atoms): 192 to 2,588 s each on 4 vCPUs (AMD EPYC, AMD EPYC 9755, Intel Xeon).", "r²SCAN relaxation and single point, in our DFT code, 4 runs (168 atoms): 273 to 415 s each on 8 vCPUs (AMD EPYC, AMD EPYC 9755).", "single points in HSE06, DD-PBE0, HISS, with the search for lower states, in our DFT code, 2 runs (168 atoms): 41 to 54 s each on one H200.", "HSE06 relaxation and single point, in our DFT code, 2 runs (168 atoms): 20 to 34 s each on one H200.", "r²SCAN force constants by finite differences, in our DFT code, 3 runs (168 atoms): 237 to 407 s each on 8 vCPUs (AMD EPYC, AMD EPYC 9755).", "single points in HSE06, DD-PBE0, HISS, with the search for lower states, in our DFT code, 2 runs (168 atoms): 56 to 147 s each on one H100.", "HSE06 relaxation and single point, in our DFT code, 2 runs (168 atoms): 25 to 50 s each on one H100.", "the molecule O₂ in each method, in our DFT code (2 atoms): 46 s on one H200.", "the molecule H₂ in each method, in our DFT code (2 atoms): 46 s on one H200.", "single point with r²SCAN, then GW, in our DFT code (168 atoms): 45 s on one H100.", "single point with r²SCAN, then the RPA, in our DFT code (168 atoms): 102 s on one H200.", "single point with r²SCAN, then the RPA, in our DFT code (168 atoms): 260 s on one H100.", "single points in r²SCAN, HSE06, DD-PBE0, HISS, with the search for lower states, in our DFT code (168 atoms): 120 s on one H200.", "single points in HSE06, with the search for lower states, in our DFT code (168 atoms): 38 s on one H200."]}